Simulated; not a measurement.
{"fragment": "NHCHCHNH", "formula": "C2H4N2", "face": "NiAl(110)", "about": "Part of a network of reactions for the thermal atomic layer deposition of NiAl on itself. The slab was cut from the crystal at rev-vdW-DF2's lattice (a = 2.881 Å), and is 6.2 Å thick, with its lowest 50% of atoms held and Al and Ni outermost. In rev-vdW-DF2 it had the lowest surface energy of 8 endings of 5 low-index faces that aren't polar, each in its smallest cell, at chemical potentials midway between those of the film's equilibria with its two neighbouring solids. In rev-vdW-DF2's tests of this slab with Cl, CO and an adatom, a finer k-mesh than the energies' moved an energy of adsorption by up to 0.02 eV (1.2%), a wider cell (where the site was the same) by 0.01 eV (1.1%), and more held layers by 0.04 eV (2.9%), where the percentages are of those energies' mean size.", "method": "Plane-wave PAW DFT. rev-vdW-DF2 made the structures and vibrations, from starts that learned potentials proposed, and r²SCAN+rVV10, optB88-vdW and RPBE are single points on those structures. optB88-vdW is close kin to rev-vdW-DF2, so their agreement shows little, and RPBE has no dispersion, so it binds large fragments too weakly. A star marks what is adsorbed. Each fragment is alone in its cell on a clean face, where a film that grows is crowded and rough. Energies are electronic, with no zero-point energy unless they say so. The slab is Al32Ni32, with its lowest 32 atoms held, in a cell of 0.94 nm² by 22.5 Å, with a dipole correction. Its k-mesh is 2×2 shifted for structures and 3×3 for energies, which are extrapolated from a Gaussian smearing of 0.2 eV. Each energy had a search for lower electronic states. rev-vdW-DF2's also tested for a magnet, and the other methods have spin only where it found one. Free molecules and solids were relaxed in rev-vdW-DF2 too, in cells and meshes of their own, and each method has one cutoff for them and the slab. Atoms count as bonded within 1.22 times the sum of their covalent radii plus 0.1 Å, and hollows of different stacking aren't told apart. Wavenumbers are with the slab held still, so by the reduced mass the stretch of a bond to one of its atoms is too low, by up to about half where that atom is much the lighter.", "search": "The learned potential PET-MAD relaxed 112 starts, which were made by docking it at random sites. It then tried 64 changes to the lowest. Another learned potential relaxed 144 more starts. DFT relaxed 5 of the proposed structures.", "known_errors": ["Against 9 binding energies of H, O and small molecules on Ru, Rh and Ir, derived from measurements, the mean absolute error was 0.33 eV (29% of the mean size) in rev-vdW-DF2, 0.49 (43%) in r²SCAN+rVV10, 0.33 (29%) in optB88-vdW and 0.29 (25%) in RPBE. In rev-vdW-DF2, all of them were too strong. RPBE's error is mostly that of NH₃ and two alkanes, which it binds too weakly or not at all. In rev-vdW-DF2, 7 differences between them of over 0.2 eV (0.61 on average) were 25% off, and 100% had the right sign. So rev-vdW-DF2 missed our pass mark (0.2 eV and 25%, with differences under 50% off and 85% right in sign). Trends between faces are barely tested. No measured case had a halogen, a precursor or a large ligand, or was on Mo or a compound.", "A random 75 early fragments were searched again, about three times as hard and from another seed. In rev-vdW-DF2 that found a state over 0.1 eV lower (3% of a mean formation energy) in 6 of them, by at most 0.8 eV. The larger ones among them had had about 50 to 65 starts on PET-MAD, where later ones have 112."], "adsorption_energy_eV": {"reaction": "NHCHCHNH(g) → NHCHCHNH*", "rev-vdW-DF2": -2.26, "r²SCAN+rVV10": -2.6, "optB88-vdW": -2.23, "RPBE": -0.8, "range": "1.80 eV, 91% of their mean size (0.37 eV without RPBE)", "signs": "agree"}, "formation_energy_eV": {"reaction": "2 NH3(g) + 2 CH4(g) → NHCHCHNH* + 5 H2(g)", "rev-vdW-DF2": 2.52, "r²SCAN+rVV10": 2.77, "optB88-vdW": 2.45, "RPBE": 4.23, "range": "1.78 eV, 59% of their mean size (0.32 eV without RPBE)", "signs": "agree"}, "desorption": {"about": "Whole, by detailed balance with an ideal gas, assuming that every collision sticks with no barrier, on 15 sites a nm². It may react sooner. The adsorbate's atoms vibrate harmonically on a rigid slab, with imaginary modes and those under 50 cm⁻¹ raised to that, which understates the entropy of what is loosely bound.", "°C": [200, 300, 400], "rev-vdW-DF2_zero_point_change_on_adsorbing_eV": 0.05, "free_energy_of_adsorption_at_10_Pa_eV": {"rev-vdW-DF2": [-0.8, -0.5, -0.2], "r²SCAN+rVV10": [-1.14, -0.84, -0.54], "optB88-vdW": [-0.77, -0.47, -0.17], "RPBE": [0.66, 0.96, 1.26]}, "log10_rate_constant_per_s": {"rev-vdW-DF2": [-4.5, -0.4, 2.4], "r²SCAN+rVV10": [-8.1, -3.4, -0.1], "optB88-vdW": [-4.1, -0.1, 2.7], "RPBE": [11.1, 12.4, 13.4], "range": [19.2, 15.8, 13.5], "range_without_RPBE": [4.0, 3.3, 2.8]}}, "in_rev-vdW-DF2": {"bonded": "N to 1 Al and 1 Ni; C to 1 Ni (×2); N to 2 Al", "bonds_to_the_slab_Å": {"N1–Al(s)": [1.96], "N1–Ni(s)": [1.99], "C3–Ni(s)": [2.13], "C5–Ni(s)": [2.03], "N7–Al(s)": [1.93, 2.1]}, "own_bonds_Å": {"N1–H2": 1.02, "N1–C3": 1.43, "C3–H4": 1.1, "C3–C5": 1.41, "C5–H6": 1.09, "C5–N7": 1.44, "N7–H8": 1.03}, "bader_charge_e": -1.66, "bader_charges_e": {"N1": -1.32, "H2": 0.36, "C3": 0.18, "H4": 0.04, "C5": 0.19, "H6": 0.05, "N7": -1.51, "H8": 0.36}, "work_function_eV": {"clean": 4.89, "with_it": 3.87}, "d_band_centre_of_the_bonded_atoms_when_clean_eV": -1.53, "largest_move_of_a_slab_atom_Å": 0.39, "wavenumbers_cm-1": "197 208 257 322 366 467 507 543 659 681 733 754 877 923 1030 1131 1166 1204 1301 1404 2999 3044 3320 3352", "poses_and_their_eV_above_it_on_the_structures_mesh": [["N to 1 Al and 1 Ni; C to 1 Ni (×2); N to 2 Al", 0.0], ["N to 1 Al and 1 Ni (×2)", 0.01], ["N to 1 Al and 1 Ni; C to 1 Ni; N to 1 Al", 0.04], ["N to 1 Al and 1 Ni; C to 1 Ni (×2); N to 1 Al", 0.13], ["N to 1 Al and 1 Ni (×2); C to 1 Ni (×2)", 0.2]], "structure_Å": "N1 0.00 0.00 1.41; H2 -0.22 -0.62 2.20; C3 -0.05 1.38 1.78; H4 -0.92 1.74 2.35; C5 1.18 2.08 1.85; H6 1.27 3.01 2.42; N7 2.37 1.32 1.56; H8 2.93 1.07 2.39; Al(s) 1.62 -0.23 0.35; Ni(s) -1.19 -0.28 -0.16; Ni(s) 0.45 2.42 -0.01; Al(s) 3.17 2.15 0.01"}, "run_times": ["a search for a fragment's poses with the learned potential PET-MAD (72 atoms): 446 s on 16 vCPUs (AMD EPYC).", "relaxations with a learned potential, and not DFT (72 atoms): 21 s on one shared H100.", "rev-vdW-DF2 relaxation of a slab, 6 runs (64 to 72 atoms): 23 to 105 s each on 16 vCPUs (AMD EPYC).", "rev-vdW-DF2 single point on a slab, with a search for lower electronic states, 4 runs (64 to 72 atoms): 11 to 228 s each on 16 vCPUs (AMD EPYC).", "r²SCAN+rVV10 single point on a slab, with a search for lower electronic states, 2 runs (64 to 72 atoms): 71 to 136 s each on 16 vCPUs (AMD EPYC).", "optB88-vdW single point on a slab, with a search for lower electronic states, 2 runs (64 to 72 atoms): 18 to 42 s each on 16 vCPUs (AMD EPYC).", "RPBE single point on a slab, with a search for lower electronic states, 2 runs (64 to 72 atoms): 17 to 34 s each on 16 vCPUs (AMD EPYC).", "rev-vdW-DF2 force constants of an adsorbate by finite differences in the DFT code, 2 runs (72 atoms): 321 to 380 s each on 16 vCPUs (AMD EPYC, Intel Xeon)."]}